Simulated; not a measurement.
{"formula": "CeZnIn", "space_group": "P6_3/mmc", "property": "magnetic ground state among collinear orders", "method": {"name": "r²SCAN", "program": "dft", "known_error": "On compounds of Ce, Yb and the actinides in our tests, it told rightly whether a magnet has a net moment or is an antiferromagnet in 29 of 41, and gave moments to 30 of 43 that have no magnetic order."}, "notes": ["The moments are spins alone, and a site's is that within a sphere whose radius is about 0.4 of its atom's shortest bond.", "A real form can lie above another if it is made at high pressure or temperature. DFT can also misrank two forms, as r²SCAN puts rutile above anatase, and hcp Co above bcc.", "r²SCAN leaves the 4f electron of trivalent Ce at the Fermi level, which can make an insulator a metal. A partly filled 4f shell has several states in r²SCAN, and a calculation can end in one that is up to 0.1 eV per atom above the lowest.", "r²SCAN can give a metal moments that are too large, or that the real one lacks, and can choose the wrong order.", "The moment on Ce is the spin alone, without the orbital moment, which opposes the spin and is usually larger."], "caution": "Some of these results are doubtful; see the notes after them.", "values": {"magnetic_order": "antiferromagnetic", "kind_of_order_is_decided_in_this_method": true, "net_moment_μB_per_formula_unit": 0.0, "site_moments_μB": {"Ce": [1.13, -1.13]}, "list_of_orders": [{"order": "the ground state's order (spins opposed in none of the Ce–Ce pairs at 3.84 Å and 2/3 at 4.74 Å)", "energy_meV_per_magnetic_atom": -4.1}, {"order": "parallel spins", "energy_meV_per_magnetic_atom": 0}, {"order": "parallel spins with another filling of the orbitals", "energy_meV_per_magnetic_atom": 6.2}, {"order": "spins opposed in half of the Ce–Ce pairs at 3.84 Å and none at 4.74 Å", "energy_meV_per_magnetic_atom": 20}, {"order": "spins opposed in all of the Ce–Ce pairs at 3.84 Å and 2/3 at 4.74 Å", "energy_meV_per_magnetic_atom": 39}]}, "structure": {"cell": {"a": 4.74, "c": 7.672}, "sites": [["Ce", "2a", 0, 0, 0], ["Zn", "2c", "1/3", "2/3", 0.25], ["In", "2d", "1/3", "2/3", 0.75]], "relaxed_in": "r²SCAN", "starting_structure": "a calculated one from the Materials Project"}, "ground_state": {"method": "r²SCAN", "program": "dft", "energy_above_hull_meV_per_atom": 37}, "notes_on_the_results": {"notes": ["By their coarse meshes of k-points, the list's energies can be several meV off.", "The crystal lies 37 meV per atom above another structure of this formula, one from OQMD in space group P6_3mc.", "Spins are parallel out to 3.84 Å, and opposed in 2/3 of the Ce–Ce pairs at 4.74 Å and in 2/3 at 6.10 Å. The spins form alternating (100) layers, 4.1 Å apart.", "This is the lowest state found from seven collinear starts. The list's distances and energies, per Ce, are from rougher runs with fewer k-points, on the structure relaxed from parallel spins. With the full k-points, and relaxed only where that promised a gain, this state lies 4.8 meV per Ce below parallel spins. Relaxing this order promised next to no gain, so its structure is the one to which the parallel start relaxed. The list leaves out further states, from +22 up."]}}